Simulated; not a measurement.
{"title": "Electromigration: the electrons' wind on Si as it jumps into a vacancy of ZrSi2", "method": "Plane-wave PAW DFT, at 570 eV with a Fermi–Dirac smearing of 0.1 eV and no spin–orbit coupling, in a cell of 120 sites at the cold lattice. r²SCAN relaxed this named jump's ends, from shaken starts, and its path, by a nudged elastic band of five images that also tried three routes to the side, and searched its start and top for lower electronic states. Other routes through the crystal weren't searched here. On a spline through that band, and with no further relaxation, 7 images (half of them by symmetry) gave self-consistent Hamiltonians on 4×4×4 k-points, which the program projected on s, p and d orbitals on 2×2×2. The highest energy is that of a parabola through the top three. The wind is from our own script, and not from that program. It sets each Hamiltonian into the infinite crystal, solves for the scattered waves at the Fermi level (broadened by 0.06 eV) to all orders, fills them as a current would with one relaxation time for all, and sums their work on the atom and its yielding neighbours. Between images it interpolates the Hamiltonians by a cubic, and takes more points of that wherever the force peaks. PBEsol, RPBE and LAK take the same path, scaled to each one's own volume of the crystal, and start from the same spin state. This is a jump in the bulk, whereas atoms in a thin line mostly move along its boundaries and faces. LAK's energies aren't given.", "our tests": "From cells of 64 sites to ones of 108 or 125, r²SCAN's K changed by 1 to 11% for the own atoms of Al, Cu and Mo, by 9 µΩ·cm (over half of a value near zero) for Rh's, and by 40% for Ni in NiAl. From about 100 sites to twice as many, it changed by 7% for that jump and by 4% for one of Al in CuAl2. Twice as many images changed it by 2% or less for Mn in Cu and Nb in Al3Nb, by 3 and 12 µΩ·cm (17% and nearly all, of values near zero) for Ir in IrAl and Rh in RhSi, and by 6 to 48% for Co in Cu, Rh, Ir, W and Co2Si, whose electronic state seems to switch on the way. A band of 11 images changed it by at most 5% in five crooked jumps, and twice the broadening raised Mo's by 11%. On unrelaxed jumps in PBEsol, a rough second route through the program's own linear response gave the force at the top within about 15% in Cu and Al and 35% in Mo. The single relaxation time is untested, and matters most where electrons and holes nearly cancel.", "lab check": "This method missed its lab check. Against 14 firmly measured effective charges times resistivities, nearly all in noble or simple metals, the main method had the wrong sign in 1 (sodium, whose cold cell distorted), and erred by a factor of 1.7 on average, with a wrong sign counted as tenfold. Against 14 less certain ones it had the wrong sign in 4, and the factor was 3.3. In transition metals its sign was wrong in 3 of 4. Most measurements include the direct force, and laboratories differ severalfold. We found none for Ru, Mo, Rh, Ir, W or a compound.", "host": {"formula": "ZrSi2", "structure": "C49", "space group": "Cmcm (63)", "a, b and c in r²SCAN, Å": [3.689, 14.871, 3.665]}, "jump": {"sites": "from the Si site 4c (number 1) to another", "length, Å": 2.39, "in units of a, b and c": [0.0, -0.1, -0.5], "its path, in r²SCAN": "With its copies this jump leads only along chains. By itself it then carries matter only that way, so K along the jump needn't be that of the drift."}, "result": {"about": "K is the current's work over the whole jump, divided by the jump's length, the charge e and the current density. It's negative where the atom is pushed along the electrons' flow, towards the anode, and K over the metal's resistivity is the wind's part of this jump's effective charge Z*. The field's direct force isn't in it. An element's measured Z* combines all the jumps that carry it through the crystal, and a solute's also has the flow of vacancies around it.", "the wind's coefficient K, in µΩ·cm, for a current along the jump": {"r²SCAN": -17, "PBEsol": -22, "RPBE": -21, "LAK": -14}, "K with the Fermi level 0.05 eV lower and higher, in r²SCAN": [-23, -14], "direction": "The direction is uncertain, as a value lies within 20 µΩ·cm of zero or changes sign with the Fermi level. K's real sign may be the opposite, since this method often had the wrong sign against the few, uncertain measurements in transition metals. This record's doubts may reach the sign too.", "K for other currents, over the jump's length in their direction, in r²SCAN": {"along b": -25, "along c": -11}, "the size of its mean force at 10 MA/cm², in r²SCAN, eV/µm": 0.017, "the highest energy over the start, with no current, eV": {"r²SCAN": 0.36, "PBEsol": 0.34, "RPBE": 0.32}, "rates": {"about": "The common logarithm of (kT/h) exp(−E/kT), per second, for this jump once the vacancy is there, with the highest energy as E. The prefactor is assumed, so it may be a power of ten or two off. In our tests, larger cells changed such barriers by up to 7%, or by up to about 2.5 powers of ten at 105 °C.", "105 °C": {"r²SCAN": 8.1, "PBEsol": 8.4, "RPBE": 8.6}, "400 °C": {"r²SCAN": 10.5, "PBEsol": 10.6, "RPBE": 10.8}}}, "along the path, in r²SCAN": {"the atom's progress along the jump at each image, Å": [0.3, 0.59, 0.89, 1.2, 1.5, 1.8, 2.09], "energy at each image, eV": [0.0, 0.1, 0.27, 0.36, 0.27, 0.1, 0.0], "K in each stretch between images, µΩ·cm": [-64, -25, 20, 20, -25, -64], "its nearest atoms in r²SCAN, Å": {"at the start": ["1 Si at 2.35", "1 Zr at 2.71", "1 Zr at 2.72", "1 Zr at 2.79", "1 Zr at 2.80"], "at the top": ["4 Zr at 2.65", "2 Si at 2.67"]}, "the whole defect's resistivity, µΩ·cm per at.%": {"by our script, with Ziman's formula, along the jump": {"at the start": 40.4, "at the middle image": 37.2}}}, "series": ["The electrons' wind on the host atoms in conductors for wiring"], "structures, in r²SCAN": {"crystal": {"primitive vectors, Å": [[0.0, 0.0, -3.6654], [-3.6887, 0.0, 0.0], [-1.8443, 7.4354, 0.0]], "atoms, Å": ["Zr -3.6887 1.575 -0.9164", "Zr -1.8443 5.8604 -2.7491", "Si -1.8443 0.7683 -2.7491", "Si -3.6887 6.6671 -0.9164", "Si -1.8443 3.7137 -0.9164", "Si -3.6887 3.7217 -2.7491"], "supercell, in primitive vectors": [[-2, -2, -1], [2, -2, -1], [2, -3, 1]]}, "the jump's two sites, Å": [[-1.8443, 0.7683, -2.7491], [-1.8443, -0.7683, -4.5818]], "the atom and its nearest at the start, from its first site": ["Si 0 -0.26 -0.177", "Si 0 -1.494 1.823", "Zr 1.864 0.814 -1.833", "Zr -1.864 0.813 -1.833", "Zr -1.858 -2.338 0.032", "Zr 1.858 -2.338 0.032", "Zr 1.824 0.792 1.809", "Zr -1.824 0.792 1.809", "Si 0 -0.257 -3.493", "Si 0 2.94 -1.834", "Si -1.834 2.948 -0.004", "Si 1.836 2.948 -0.004", "Si -3.69 -0.003 0.006", "Si 3.69 -0.002 0.006", "Si -0.001 2.941 1.819", "Si 0 0 3.672", "Si -3.642 -1.529 -1.833", "Si 3.642 -1.529 -1.833", "Si 0.001 -4.457 -0.008", "Si -3.688 -1.549 1.834", "Si 3.689 -1.549 1.834"], "the atom and its nearest at the top, from its first site": ["Si 0 -0.768 -0.916", "Zr 1.89 0.829 -1.86", "Zr -1.889 0.828 -1.86", "Zr -1.889 -2.366 0.027", "Zr 1.889 -2.365 0.028", "Si 0 -0.183 -3.522", "Si 0 -1.354 1.689", "Zr 1.85 0.794 1.823", "Zr -1.851 0.794 1.823", "Zr 1.851 -2.331 -3.656", "Zr -1.85 -2.331 -3.656", "Si -0.001 2.945 -1.837", "Si 0.001 -4.482 0.004", "Si 3.682 -0.007 0.002", "Si -3.682 -1.53 -1.835", "Si -3.682 -0.007 0.002", "Si 3.682 -1.53 -1.835", "Si -1.826 2.935 -0.008", "Si 1.826 -4.472 -1.825", "Si 1.828 2.936 -0.008", "Si -1.828 -4.472 -1.825"]}, "run_times": ["r²SCAN relaxation of the perfect crystal (6 atoms): 23 s on 8 vCPUs (AMD EPYC).", "r²SCAN relaxations and nudged elastic band in the DFT code (119 atoms): 3,383 s on 16 vCPUs (AMD EPYC).", "r²SCAN single points along a jump, with their models in local orbitals, in the DFT code (119 atoms): 2,166 s on 32 vCPUs (AMD EPYC 9755).", "PBEsol stresses of the perfect crystal, for its volume, in the DFT code (6 atoms): 41 s on 8 vCPUs (AMD EPYC).", "PBEsol single points along a jump, with their models in local orbitals, in the DFT code (119 atoms): 2,242 s on 32 vCPUs (Intel Xeon).", "RPBE stresses of the perfect crystal, for its volume, in the DFT code (6 atoms): 40 s on 8 vCPUs (AMD EPYC).", "RPBE single points along a jump, with their models in local orbitals, in the DFT code (119 atoms): 1,767 s on 32 vCPUs (AMD EPYC 9755).", "LAK stresses of the perfect crystal, for its volume, in the DFT code (6 atoms): 53 s on 8 vCPUs (AMD EPYC).", "LAK single points along a jump, with their models in local orbitals, in the DFT code (119 atoms): 783 s on 32 vCPUs (AMD EPYC).", "r²SCAN residual resistivity in the DFT code (119 atoms): 368 s on 16 vCPUs (AMD EPYC)."]}